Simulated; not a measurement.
{"reaction": "HfF4(NMe3) → HfF4 + NMe3", "what": "Loss of NMe3 from tetrafluoro(trimethylamine)hafnium as a neutral molecule, in the gas", "ligands": {"NMe3": "trimethylamine"}, "about": "Each species is calculated as one uncharged molecule in vacuum, in its lowest form found, whatever its form in a real solid, liquid or vapour. Molecules are chosen to fill series, and some have never been made.", "series": ["Loss of NMe3 from MF4(NMe3) as a neutral molecule, in the gas", "Loss of L from HfF4L as a neutral molecule, in the gas", "Loss of NMe3 from Hf(NMe3)Z4 as a neutral molecule, in the gas"], "method": {"program": "The DFT code, in Gaussian basis sets, with all electrons and scalar relativity (X2C).", "structures": "Shapes, conformers and spins were searched with the learned potential OrbMol-v2. The lowest few of each spin were then relaxed in PBE0-D3(BJ), which also gave the harmonic vibrations. That used x2c-TZVPPall on C and H, and the energies' basis on other atoms.", "energies": "Single points on those structures, each with a search for lower electronic states, in x2c-TZVPPall (quadruple zeta from K on) with added diffuse functions, and with no counterpoise correction. Open shells are unrestricted, and so is a singlet where that lowers it. Each species has the spin that is lowest in ωB97M-V, which is the main method. ωB97M(2) is a double hybrid.", "CCSD(T)": "On restricted Hartree–Fock orbitals, in x2c-TZVPPall, plus MP2's change on going to x2c-QZVPPall with added diffuse functions. Hf to Hg instead have cc-pwCVTZ-PP and cc-pwCVQZ-PP, with core potentials. The valence is correlated, with any shells just under it, and the rest is frozen. It isn't extrapolated to a complete basis.", "thermal_terms": "An ideal gas at 1 bar, of rigid rotors with PBE0-D3(BJ)'s unscaled harmonic vibrations. The entropy of modes under about 100 cm⁻¹ is damped by Grimme's formula. Only one conformer counts, so entropies and free energies of floppy molecules are rough. All the methods share these terms, and the spin–orbit shift.", "charges_and_bond_orders": "Intrinsic charges and spin populations come from the DFT code's own form of intrinsic atomic orbitals, and bond orders are Wiberg–Mayer indices in similar orbitals.", "spin_orbit_coupling": "Its shift is that of self-consistent two-component PBE0, in a triple-zeta basis with spin–orbit core potentials on heavy atoms. A light degenerate radical has its first-order lowering instead, and a free F, Cl or Br atom has its hydride's shift plus that lowering (an atom's from the DFT code's built-in PBE atom)."}, "check_against_measurements": "This reaction counts as unchecked, as the check had too few cases like it. On 25 measured binding enthalpies of neutral ligands (mostly CO on transition metals, and amines and ethers on group 13), ωB97M-V is off by a mean of 13 kJ/mol (12%), and misses the marks that were set beforehand.", "check_of_the_search": "Of 139 random reactions that were searched again, with 2.5 times the effort and other random starts, 0 of 263 species and 2 of 32 saddles came out over 4 kJ/mol lower. The largest fall in a barrier was 41 kJ/mol (13%). The reaction enthalpies moved by a mean of 0.1 kJ/mol (0.04%). That leaves out 1 whose repeat hadn't ended.", "products_less_reactants": {"enthalpy_at_298_K_kJ_per_mol": {"ωB97M-V": 118.1, "PBE0-D3(BJ)": 107.1, "r²SCAN-D4": 112.2, "ωB97M(2)": 122.1, "CCSD(T)": 121.2}, "agreement": "The 5 values agree on its sign. They span 15 kJ/mol, or 13% of ωB97M-V's.", "its_parts_kJ_per_mol": {"ωB97M-V electronic energy": 126.9, "spin–orbit shift": 0.0, "PBE0-D3(BJ) zero-point energy": -8.8, "heating to 298 K": 0.0}, "PBE0-D3(BJ)_entropy_at_298_K_J_per_mol_K": 162, "ωB97M-V_Gibbs_energy_at_1_bar_kJ_per_mol": {"298 K": 70, "500 K": 36, "700 K": 3}, "D3(BJ)_dispersion's_part_of_PBE0's_value_kJ_per_mol": 16.6}, "the_broken_bond_in_PBE0-D3(BJ)": {"ligand": "NMe3", "distances_Å": {"Hf–N": 2.432}, "bond_order": 0.28, "relaxed_force_constant_N_per_m": 87, "ligand's_intrinsic_charge_e": 0.18, "ligand's_Bader_charge_e": 0.1, "electronic_energy_to_part_the_unrelaxed_fragments_kJ_per_mol": 148, "their_relaxation_afterwards_kJ_per_mol": {"the rest": -28, "the ligand": -4}}, "ceilings_on_the_rate": {"method": "A rough ceiling, as no path was searched: the equilibrium constant, times the rate at which the two products would rejoin if every collision of hard spheres 5 Å across did so, and at most kT/h. A barrier to rejoining, a change of spin or the need to line up makes the real rate lower, perhaps by powers of ten. It's the forward rate alone, in the high-pressure limit, so a small molecule at a reactor's pressure can be far slower, and a surface far faster. The rates aren't checked against measurements, and an error of 10 kJ/mol changes one 8-fold at 300 °C. The methods share their entropies, whose error can be tenfold too, and isn't in the spread.", "200 °C": {"log10_of_the_rate_per_s": {"ωB97M-V": 5.3, "PBE0-D3(BJ)": 6.5, "r²SCAN-D4": 6.0, "ωB97M(2)": 4.9, "CCSD(T)": 5.0}, "spread_across_methods_in_powers_of_ten": 1.7, "in_ωB97M-V": {"set_by": "the products' parting", "ΔH_kJ_per_mol": 115, "log10_of_the_prefactor_of_exp(−ΔH/RT)_per_s": 18.0}}, "300 °C": {"log10_of_the_rate_per_s": {"ωB97M-V": 7.6, "PBE0-D3(BJ)": 8.6, "r²SCAN-D4": 8.1, "ωB97M(2)": 7.2, "CCSD(T)": 7.3}, "spread_across_methods_in_powers_of_ten": 1.4, "in_ωB97M-V": {"set_by": "the products' parting", "ΔH_kJ_per_mol": 114, "log10_of_the_prefactor_of_exp(−ΔH/RT)_per_s": 17.9}}, "400 °C": {"log10_of_the_rate_per_s": {"ωB97M-V": 9.1, "PBE0-D3(BJ)": 10.0, "r²SCAN-D4": 9.6, "ωB97M(2)": 8.8, "CCSD(T)": 8.9}, "spread_across_methods_in_powers_of_ten": 1.2, "in_ωB97M-V": {"set_by": "the products' parting", "ΔH_kJ_per_mol": 112, "log10_of_the_prefactor_of_exp(−ΔH/RT)_per_s": 17.8}}}, "species": [{"species": "HfF4(NMe3)", "name": "tetrafluoro(trimethylamine)hafnium", "formula": "C3H9F4HfN", "spin": "singlet", "starts_relaxed": {"by the learned potential": 40, "by DFT, until clearly higher": 1}, "in_PBE0-D3(BJ)": {"bonds_to_the_centre": [{"ligand": "F", "count": 4, "distances_Å": {"Hf–F": 1.913}, "bond_order": 0.78, "relaxed_force_constant_N_per_m": 374, "ligand's_intrinsic_charge_e": -0.53}, {"ligand": "NMe3", "count": 1, "distances_Å": {"Hf–N": 2.432}, "bond_order": 0.28, "relaxed_force_constant_N_per_m": 87, "ligand's_intrinsic_charge_e": 0.18}], "angles_degrees": {"F–Hf–F": [99, 117, 118], "F–Hf–N": [81, 180]}, "centre's_charge_e": {"intrinsic": 1.9, "Bader": 2.82}, "dipole_moment_D": 5.6, "highest_filled_level_eV": -8.64, "orbital_gap_eV": 8.16, "zero_point_energy_kJ_per_mol": 345.8, "entropy_at_298_K_J_per_mol_K": 453, "strongest_harmonic_infrared_bands_[cm⁻¹,km/mol]": [[209, 58], [616, 422], [647, 50], [1047, 44], [3025, 116]], "atoms_Å": "Hf 0.000 0.000 0.000; F -0.560 1.460 -1.101; F 0.485 0.395 1.807; F 1.745 -0.274 -0.723; F -0.746 -1.723 -0.366; C -2.320 1.709 1.463; N -2.221 0.348 0.928; C -2.456 -0.621 2.003; C -3.222 0.161 -0.128; H -1.573 1.848 2.243; H -3.316 1.886 1.886; H -2.141 2.427 0.663; H -2.378 -1.632 1.605; H -1.709 -0.484 2.784; H -3.454 -0.483 2.435; H -3.044 0.878 -0.928; H -3.145 -0.849 -0.527; H -4.233 0.312 0.269"}}, {"species": "HfF4", "name": "hafnium tetrafluoride", "formula": "F4Hf", "spin": "singlet", "starts_relaxed": {"by the learned potential": 16, "by DFT, until clearly higher": 3}, "in_PBE0-D3(BJ)": {"bonds_to_the_centre": [{"ligand": "F", "count": 4, "distances_Å": {"Hf–F": 1.887}, "bond_order": 0.84, "relaxed_force_constant_N_per_m": 435, "ligand's_intrinsic_charge_e": -0.5}], "angles_degrees": {"F–Hf–F": [109, 110]}, "centre's_charge_e": {"intrinsic": 1.99, "Bader": 2.82}, "dipole_moment_D": 0.0, "highest_filled_level_eV": -12.18, "orbital_gap_eV": 11.22, "zero_point_energy_kJ_per_mol": 21.0, "entropy_at_298_K_J_per_mol_K": 327, "strongest_harmonic_infrared_bands_[cm⁻¹,km/mol]": [[166, 71], [661, 463]], "atoms_Å": "Hf 0.000 0.000 0.000; F 1.370 -1.040 -0.776; F 0.581 1.788 0.159; F -0.416 -0.680 1.710; F -1.536 -0.066 -1.095"}}, {"species": "NMe3", "name": "trimethylamine", "formula": "C3H9N", "smiles": "CN(C)C", "spin": "singlet"}], "run_times": ["search over shapes, conformers and spins, with the learned potential OrbMol-v2, 3 runs (5 to 18 atoms): 18 to 119 s each on 4 vCPUs (AMD EPYC).", "PBE0-D3(BJ) relaxations and vibrations, in the DFT code (18 atoms): 324 s on 8 vCPUs (AMD EPYC).", "single points in four functionals, with PBE0's charges and bond orders, in the DFT code (18 atoms): 183 s on 8 vCPUs (AMD EPYC).", "PBE0-D3(BJ) relaxations and vibrations, in the DFT code, 2 runs (5 to 13 atoms): 19 to 334 s each on 4 vCPUs (AMD EPYC).", "single points in four functionals, with PBE0's charges and bond orders, in the DFT code, 2 runs (5 to 13 atoms): 33 to 40 s each on 4 vCPUs (AMD EPYC).", "PBE0 single points without and with spin–orbit coupling, in the DFT code (18 atoms): 20 s on 8 vCPUs (AMD EPYC).", "CCSD(T) in a triple-zeta basis, and MP2 in a quadruple-zeta one, in the DFT code (18 atoms): 573 s on 32 vCPUs (AMD EPYC).", "PBE0 single points without and with spin–orbit coupling, in the DFT code, 2 runs (5 to 13 atoms): 4 to 5 s each on 4 vCPUs (AMD EPYC).", "CCSD(T) in a triple-zeta basis, and MP2 in a quadruple-zeta one, in the DFT code, 2 runs (5 to 13 atoms): 22 to 28 s each on 8 vCPUs (AMD EPYC).", "PBE0-D3(BJ) single points of the two unrelaxed fragments, in the DFT code (5 atoms): 9 s on 8 vCPUs (AMD EPYC)."]}